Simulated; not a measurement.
{"formula": "Ba4Au3Br", "space_group": "Cmmm", "property": "electric field gradients and quadrupole couplings", "method": {"name": "r²SCAN", "program": "dft", "known_error": "In our tests on 74 crystals, 83 quadrupole couplings of various elements lay typically 10% from the measured ones, and within 25% four times in five, though small ones can be far off."}, "notes": ["Spin–orbit coupling is left out, which can move the gradients at and beside Au. In our tests it moved some heavy elements' by next to nothing, and Bi's in Bi₂Se₃ by over half."], "caution": "Some of these results are doubtful; see the notes after them.", "structure": {"cell": {"a": 9.61, "b": 13.455, "c": 4.68}, "sites": [["Ba", "4g", 0.2632, 0, 0], ["Ba", "4j", 0, 0.2578, 0.5], ["Au", "2c", 0.5, 0, 0.5], ["Au", "4e", 0.25, 0.25, 0], ["Br", "2d", 0, 0, 0.5]], "relaxed_in": "r²SCAN", "starting_structure": "a calculated one from the Alexandria database"}, "values": {"sites": null}, "ground_state": {"method": "r²SCAN", "program": "dft", "energy_above_hull_meV_per_atom": 14, "magnetic_order": "none"}, "notes_on_the_results": {"notes": ["The gradients are for atoms at rest. Vzz is the tensor's principal value of largest size, in 10²¹ V/m², and η its asymmetry. C_Q is the size of eQVzz/h, for ¹⁹⁷Au, which has spin 3/2 and Q = +547 mb (Stone, IAEA, INDC(NDS)-0833, 2021). A site's number counts its element's sites in the structure's order. None is given as a value, since a gradient at Au didn't settle.", "The gradient at Au1 didn't settle, since its Vzz of about −1.33 changes by 0.54 on a coarser mesh of k-points.", "At Au2, Vzz = −4.94 at 73° to its shortest bond (to Ba) and η = 0.13, so ¹⁹⁷Au has C_Q = 65.4 MHz and its NQR line at 32.8 MHz. A coarser mesh of k-points changes it by 6%.", "By Löwdin's projections, Au2's d orbitals hold 9.74 electrons, and dxy + dx²−y² − (dxz + dyz)/2 − dz² is 0.00, with z along the axis of Vzz. These counts move charge from anions to cations, so they compare only between sites with like neighbours, and to about 0.03 electron. A positive imbalance makes Vzz more positive, but uneven p orbitals, which aren't counted, often outweigh it.", "Vzz at other sites: Ba1 +2.03, Ba2 −0.37, Br +1.00 (with η = 0.81, so of unsure sign).", "At another element's site that isn't called unsure, a coarser mesh of k-points may change the gradient by up to a quarter, or by 0.04 × 10²¹ V/m² where it is small."]}, "run_times": {"this_property": ["r²SCAN single point with electric field gradients, 2 runs (8 atoms, 800 eV cutoff): 39 s (1,296 k-points) and 57 s (660 k-points) on 16 vCPUs.", "r²SCAN single point (8 atoms, 300 k-points): 44 s on 4 vCPUs (Intel Xeon).", "Together these used 29 vCPU-minutes."]}}